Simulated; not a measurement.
{"formula": "Li10Zn3Ge4O16", "space_group": "P1", "property": "Bader charges", "method": {"name": "r²SCAN, with Bader's analysis of the density", "program": "our DFT code", "known_error": "In our tests on over 100 crystals, our DFT code's and VASP's mean charges of an element differed by 0.01 e in the median, and by about 0.3 e at most, in perchlorates, where our DFT code's match a calculation with all the electrons."}, "notes": ["Sites are numbered by element in the order of the structure's list, and are given only where an element's atoms differ by 0.05 e or more.", "A Bader charge is not an oxidation state: in a salt it's usually smaller, and in an alloy it also counts how the atoms share the space.", "Our own script averages the atoms' charges, and gives any maximum of the density on a bond between two like atoms of a non-metal or metalloid to those atoms.", "The remaining notes are on the crystal's structure and ground state.", "The gap in r²SCAN is typically 20 to 30% too narrow, by our tests."], "caution": "The crystal's structure or ground state is in some doubt; see the notes after the results.", "structure": {"cell": {"a": 5.175, "b": 6.303, "c": 10.817, "alpha": 89.91, "beta": 90.3, "gamma": 89.98}, "sites": [["Li", "1a", 0, 0, 0], ["Li", "1a", -0.0012, 0.2436, 0.7628], ["Li", "1a", 0.1171, 0.4976, 0.5044], ["Li", "1a", 0.1495, 0.2621, 0.2732], ["Li", "1a", 0.4311, 0.9709, 0.1756], ["Li", "1a", 0.4692, 0.5193, 0.1781], ["Li", "1a", 0.4881, 0.7448, 0.415], ["Li", "1a", 0.61, 0.7637, 0.9235], ["Li", "1a", 0.6209, 0.994, 0.6747], ["Li", "1a", 0.7703, 0.1904, 0.1513], ["Zn", "1a", -0.005, 0.5047, 1.0052], ["Zn", "1a", 0.122, 0.0043, 0.506], ["Zn", "1a", 0.619, 0.5011, 0.6723], ["Ge", "1a", 0.1223, 0.7473, 0.7522], ["Ge", "1a", 0.49, 0.2506, 0.9289], ["Ge", "1a", 0.6232, 0.2479, 0.4235], ["Ge", "1a", 0.9588, 0.7605, 0.2547], ["O", "1a", 0.0048, 0.7564, 0.9038], ["O", "1a", 0.0067, 0.5203, 0.6759], ["O", "1a", 0.009, 0.9757, 0.676], ["O", "1a", 0.0612, 0.9954, 0.1788], ["O", "1a", 0.0846, 0.5296, 0.1787], ["O", "1a", 0.0941, 0.75, 0.4043], ["O", "1a", 0.1476, 0.2554, 0.928], ["O", "1a", 0.4635, 0.7457, 0.7552], ["O", "1a", 0.5043, 0.473, 0.5024], ["O", "1a", 0.5084, 0.0228, 0.5034], ["O", "1a", 0.5179, 0.2487, 0.2693], ["O", "1a", 0.605, 0.2459, 0.7769], ["O", "1a", 0.6064, 0.4759, 0.0098], ["O", "1a", 0.6048, 0.0342, 0.0148], ["O", "1a", 0.6235, 0.7527, 0.2546], ["O", "1a", 0.9648, 0.2512, 0.4276]], "relaxed_in": "r²SCAN", "starting_structure": "a calculated one from the Materials Project"}, "values": {"mean_charges_e": {"Li": 0.89, "Zn": 1.3, "Ge": 2.43, "O": -1.41}, "charges_of_unlike_sites_e": {"O1": -1.39, "O2": -1.38, "O3": -1.38, "O4": -1.48, "O5": -1.4, "O6": -1.39, "O7": -1.39, "O8": -1.38, "O9": -1.38, "O10": -1.39, "O11": -1.48, "O12": -1.38, "O13": -1.41, "O14": -1.47, "O15": -1.45, "O16": -1.39}, "mean_basin_volumes_Å3": {"Li": 3.0, "Zn": 10.8, "Ge": 7.9, "O": 16.2}}, "ground_state": {"method": "r²SCAN", "program": "our DFT code", "energy_above_hull_meV_per_atom": 14, "magnetic_order": "none"}, "notes_on_the_results": {"notes": ["The remaining notes are on the crystal's structure and ground state.", "Learned potentials relaxed some other structures of this formula and put them higher, and DFT didn't calculate them, so one may still be lower."]}, "run_times": {"this_property": ["Our DFT code, r²SCAN single point with Bader charges (33 atoms, 108 k-points): 55 s on 16 vCPUs (Intel Xeon)."]}}